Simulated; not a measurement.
{"formula": "CeYH2I4", "space_group": "P-6m2", "property": "Bader charges", "method": {"name": "r²SCAN+rVV10, with Bader's analysis of the density", "program": "our DFT code", "known_error": "In our tests on over 100 crystals, our DFT code's and VASP's mean charges of an element differed by 0.01 e in the median, and by about 0.3 e at most, in perchlorates, where our DFT code's match a calculation with all the electrons."}, "notes": ["Sites are numbered by element in the order of the structure's list, and are given only where an element's atoms differ by 0.05 e or more.", "A Bader charge is not an oxidation state: in a salt it's usually smaller, and in an alloy it also counts how the atoms share the space.", "Our own script averages the atoms' charges, and gives any maximum of the density on a bond between two like atoms of a non-metal or metalloid to those atoms.", "The values leave out spin–orbit coupling.", "The remaining notes are on the crystal's structure and ground state.", "r²SCAN leaves the 4f electron of trivalent Ce at the Fermi level, which can make an insulator a metal. A partly filled 4f shell has several states in r²SCAN, and a calculation can end in one that is up to 0.1 eV per atom above the lowest.", "r²SCAN+rVV10 can choose the wrong magnetic order, or give one to a crystal that really has none."], "caution": "The crystal's structure or ground state is in some doubt; see the notes after the results.", "values": {"mean_charges_e": {"Ce": 1.76, "Y": 1.94, "H": -0.63, "I": -0.61}, "charges_of_unlike_sites_e": {"H1": -0.6, "H2": -0.66, "I1": -0.64, "I2": -0.58}, "mean_basin_volumes_Å3": {"Ce": 19.8, "Y": 15.1, "H": 8.6, "I": 42.5}}, "structure": {"cell": {"a": 4.072, "c": 15.486}, "sites": [["Ce", "1a", 0, 0, 0], ["Y", "1b", 0, 0, 0.5], ["H", "1c", "1/3", "2/3", 0], ["H", "1f", "2/3", "1/3", 0.5], ["I", "2h", "1/3", "2/3", 0.3654], ["I", "2i", "2/3", "1/3", 0.1419]], "relaxed_in": "r²SCAN+rVV10", "starting_structure": "a calculated one from the Open Quantum Materials Database"}, "ground_state": {"method": "r²SCAN+rVV10", "program": "our DFT code", "energy_above_hull_meV_per_atom": 7, "magnetic_order": "ferromagnetic", "kind_of_order_is_decided_in_this_method": false}, "notes_on_the_results": {"notes": ["The remaining notes are on the crystal's structure and ground state.", "The magnetic order is undecided, since an order that lay near or below parallel spins in rougher runs has no final run on this structure.", "Beside the open 4f shell of trivalent Ce, the gap in r²SCAN+rVV10 usually opens at the 4f levels, and one of this size was typically a third of HSE06's in our tests."]}, "run_times": {"this_property": ["Our DFT code, r²SCAN+rVV10 single point with Bader charges (32 atoms, 48 k-points, spin-polarised): 13 min on 16 vCPUs (Intel Xeon)."]}}